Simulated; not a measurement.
{"formula": "Cs6SrCl8", "space_group": "R-3", "property": "orbital make-up of the electronic states", "method": {"name": "r²SCAN+rVV10, with Löwdin's projections of the states", "program": "our DFT code", "known_error": "In our tests on 61 crystals, our DFT code and VASP agreed within 0.05 eV on a centre and 1 point on a share nine times in ten, but another choice of orbitals often changes a share by 10 to 60% of itself, and typically moves a centre by 0.1 eV, or by 0.3 for an early metal's d and 0.7 for a metal's p."}, "notes": ["Our DFT code projects the states on free atoms' orbitals, made orthogonal by Löwdin's method, and our own script averages over energy, so counts and shares are approximate.", "A shell's centre is the mean energy of the middle 80% of its filled states, over all its element's atoms, and its marks are the means around their 10% and 90% points. Its count includes its share of the bonds, so a formally empty shell has one too.", "Energies are from the valence-band top, and states are counted down to −17 eV. A shell may have gaps between its marks, so its centre is a mean and needn't be a level. Weight in a distant band can pull a mark far out, and the centre too.", "The shares of the highest filled and the lowest empty state are means over any states that are degenerate with them. Those within 0.3 eV can differ, since a flatter band nearby can outweigh that state.", "The empty d shell of Sr is projected on for the shares, and not for the counts.", "The empty d shell of Cs isn't projected on, so the other atoms' shares take in part of that weight.", "The d shell of Sr is wide enough to take in part of the neighbours' states, so its weight in the filled states can be too high.", "These states are calculated without spin–orbit coupling, which would split Cs 5p.", "The remaining notes are on the crystal's structure and ground state.", "The gap of a halide in r²SCAN+rVV10 is typically 25 to 35% too narrow, by our tests."], "caution": "Some of these results are doubtful; see the notes after them.", "structure": {"cell": {"a": 9.925, "c": 19.985}, "sites": [["Cs", "18f", 0.0171, 0.4102, 0.9167], ["Sr", "3a", 0, 0, 0], ["Cl", "6c", 0, 0, 0.3438], ["Cl", "18f", 0.008, 0.2455, 0.0806]], "relaxed_in": "r²SCAN+rVV10", "starting_structure": "a calculated one from the Alexandria database"}, "values": {"filled_shells": {"Cs 5p": {"electrons_per_atom": 6.0, "centre_eV": -6.09, "lower_mark_eV": -6.5, "upper_mark_eV": -5.8}, "Cl 3p": {"electrons_per_atom": 5.8, "centre_eV": -0.67, "lower_mark_eV": -1.2, "upper_mark_eV": -0.1}}, "shares_within_0.3_eV_of_the_valence_band_top_percent": {"Cl 3p": 96, "the rest": 4}, "shares_within_0.3_eV_of_the_conduction_band_bottom_percent": {"Cl 3p": 2, "the rest": 98}, "shares_of_the_highest_filled_state_percent": {"Cl 3p": 97, "the rest": 3}, "shares_of_the_lowest_empty_state_percent": {"the rest": 100}}, "ground_state": {"method": "r²SCAN+rVV10", "program": "our DFT code", "energy_above_hull_meV_per_atom": 37, "magnetic_order": "none"}, "notes_on_the_results": {"notes": ["The highest energy at which Cs 5p holds most of the states is −5.73 eV, and the next band begins 4.15 eV above that.", "The rest of the states lies in shells that aren't named, such as most elements' outer s, or in no orbital, as between the atoms. At the conduction-band bottom it is so large that the named shells are a poor description. Most metals' empty p shells aren't projected on, so their neighbours' counts and shares take in part of that weight."]}, "run_times": {"this_property": ["Our DFT code, r²SCAN+rVV10 single point with density of states, 2 runs (15 atoms, 4×4×4 k-mesh, 7×7×7 k-mesh for the density of states): 35 to 53 s each on 16 vCPUs (Intel Xeon).", "Of these, the runs added for the analysis of the shells (methods run: r²SCAN+rVV10) used 9.3 vCPU-minutes.", "Of these, the runs added for the analysis of the band edges (methods run: r²SCAN+rVV10) used 14 vCPU-minutes.", "A calculation may also rest on runs that weren't added for it."]}}